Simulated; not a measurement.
{"formula": "BaTiOF4", "space_group": "Pbcm", "property": "surface energy and band edges", "of": {"face": "(0 1 0)", "termination": "3 F, with Ba at 0.14 Å beneath it as cut"}, "method": {"name": "r²SCAN on a slab, with HSE06 for the band edges that are marked so", "program": "dft", "known_error": "In our tests on ten faces, ionisation energies were on average 0.4 eV off in HSE06 and 0.8 in r²SCAN, and up to 1.1 and 1.7 too low (MgO), and seven faces' affinities 0.3 and 0.4 eV off on average, and up to 0.9 and 1.2; the surface energy is untested."}, "notes": ["The cut breaks 21.1 Ba–F (2.77 to 3.04 Å) bonds per nm², for the two new faces together.", "The slab is bare and stoichiometric. A learned potential (PET-OMat) chose its cut and starting positions, from which r²SCAN relaxed it, with its middle held. A reconstruction may have been missed.", "The remaining notes are on the crystal's structure and ground state.", "In a wide-gap oxide of Ti, V, Nb, Ta, Mo or W, the gap in r²SCAN is typically 0 to 15% below the measured edge of absorption, by our tests."], "structure": {"cell": {"a": 5.152, "b": 13.741, "c": 5.532}, "sites": [["Ba", "4d", 0.2415, 0.0932, 0.25], ["Ti", "4d", 0.186, 0.8232, 0.25], ["O", "4c", 0.9533, 0.25, 0], ["F", "4d", 0.1023, 0.4134, 0.25], ["F", "4d", 0.4905, 0.2647, 0.25], ["F", "8e", 0.3188, 0.5816, 0.5126]], "relaxed_in": "r²SCAN", "starting_structure": "a measured one from the Crystallography Open Database", "slab": {"atoms": 56, "thickness_A": 27.5, "surface_cell": {"a": 5.15, "b": 5.53, "gamma": 90.0}}}, "values": {"surface_energy_J_per_m2": 0.39, "ionisation_energy_eV": 6.82, "electron_affinity_eV": 2.89, "ionisation_energy_hse06_eV": 7.6, "electron_affinity_hse06_eV": 2.41, "gap_at_face_eV": 3.93, "tensile_surface_stress_averaged_over_directions_N_per_m": 0.8, "outer_atoms_move_out_from_slab_middle_A": {"F": -0.02}}, "ground_state": {"method": "r²SCAN", "program": "dft", "energy_above_hull_meV_per_atom": 0, "magnetic_order": "none"}, "run_times": {"this_property": ["The learned potential PET-OMat, first guess at the structure, which DFT may not use (28 atoms): 11 s on 4 vCPUs (AMD EPYC).", "The learned potential PET-OMat, screening and relaxations of candidate slabs, 4 runs: from 2.9 min (at most 128 atoms, 1 face) to 13 min (at most 128 atoms, 13 faces) on 16 vCPUs (AMD EPYC), summing to 29 min.", "r²SCAN relaxation in a fixed cell, 6 runs (cell with vacuum): from 15 s (28 atoms, 12 k-points, 6 steps) to 4.0 min (168 atoms, 4 k-points, 9 steps) on 16 vCPUs (AMD EPYC), summing to 11 min.", "r²SCAN single point, 4 runs (28 atoms): from 13 s (9 k-points, cell with vacuum) to 31 s (16 k-points, cell with vacuum) on 4 vCPUs (AMD EPYC), summing to 98 s.", "r²SCAN single point, 8 runs: from 17 s (56 atoms, 20 k-points) to 99 s (140 atoms, 8 k-points, cell with vacuum) on 16 vCPUs (AMD EPYC), summing to 6.2 min.", "r²SCAN single point with band energies, 3 runs (cell with vacuum): from 46 s (56 atoms, 16 k-points, bands at 28 k-points) to 6.9 min (168 atoms, 4 k-points, bands at 14 k-points) on 16 vCPUs (AMD EPYC), summing to 11 min.", "r²SCAN single point with band energies (28 atoms, 18 k-points, bands at 1 k-point): 14 s on 4 vCPUs (AMD EPYC).", "HSE06 single point with band energies (28 atoms, 18 k-points, bands at 3 k-points): 29 s on 16 vCPUs (AMD EPYC).", "HSE06 single point, 3 runs (cell with vacuum): from 24 s (28 atoms, 9 k-points) to 2.7 min (112 atoms, 2 k-points) on 16 vCPUs (AMD EPYC), summing to 5.2 min.", "Together these used 17 vCPU-hours.", "These runs were for 3 cuts of its faces together."]}}